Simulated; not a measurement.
{"formula": "NiIrSe4", "space_group": "P2/m", "property": "optical response and colour of a metal", "method": {"name": "r²SCAN+rVV10", "program": "dft", "known_error": "In our tests on 21 metals, its reflectance near 633 nm missed the measured one by 4 percentage points in the median, but by 19 to 28 in copper, TiN and AuAl₂, and in an earlier test by 38 in VN."}, "notes": ["The spectrum is that of independent particles, without local fields or spin–orbit coupling. The free electrons' damping isn't calculated, but taken as 0.1 eV. The transitions between bands are smeared by 0.1 eV, and their lifetimes, which would smooth peaks and dips, are left out.", "A reflectance is a flat surface's at normal incidence, and the colour is that of its mirror reflection in daylight. They and ε are means over polarisations. The film is free-standing and has that mean ε, and the sunlight is AM1.5G. The sphere is far smaller than the wavelength, and a value for a range is a mean over photon energy. The dip is the lowest clear local minimum from 390 to 750 nm, and its place is only rough.", "Local fields would change ε most for light polarised perpendicular to its layers.", "The lowest plasmon is taken as the first energy at which ε₁ rises through zero with an ε₂ under 2, or under 5 if that zero is sharp. The strongest peak of energy loss can lie far higher. Over 8 eV ε₁ often grazes zero, so the plasmon can be many eV wide, and another zero could have counted. Its energy hasn't been tested against measurement."], "structure": {"cell": {"a": 5.013, "b": 3.647, "c": 6.236, "beta": 92.13}, "sites": [["Ni", "1a", 0, 0, 0], ["Ir", "1f", 0, 0.5, 0.5], ["Se", "2m", 0.2666, 0, 0.347], ["Se", "2n", 0.2349, 0.5, 0.8533]], "relaxed_in": "r²SCAN+rVV10", "starting_structure": "a calculated one from the Alexandria database"}, "values": {"unscreened_plasma_energy_of_free_electrons_eV": 3.2, "least_unscreened_plasma_energy_over_polarisations_eV": 2.07, "polarisation_of_plasmon_and_onset": "in the direction in which the crystal conducts best", "lowest_plasmon_eV": 21.72, "interband_onset_eV": null, "reflectance_percent": {"450 nm": 41, "550 nm": 55, "633 nm": 58, "650 nm": 58}, "permittivity_at_633_nm": {"ε1": -3.6, "ε2": 21}, "dip_in_reflectance": {"wavelength_nm": 410, "reflectance_percent": 38}, "interband_ε2": {"0.5 eV": 42, "0.75 eV": 33, "1 eV": 36, "1.25 eV": 29, "1.5 eV": 23, "2 eV": 19, "3 eV": 9.5, "5 eV": 5.4}, "plasmonic_quality_−ε1/ε2_at_633_nm": 0.17, "colour_CIELAB": {"L*": 79, "a*": -2, "b*": 13, "C*": 13}, "sunlight_absorbed_by_an_opaque_piece_percent": 45, "daylight_through_a_10_nm_film_percent": 28, "width_of_hyperbolic_range_eV": 0.0, "absorption_of_a_small_sphere_in_water_um2_per_um3": {"400 to 700 nm": 19, "700 to 1350 nm": 4.7}, "mean_interband_ε2_from_800_to_2500_nm": 32}, "ground_state": {"method": "r²SCAN+rVV10", "program": "dft", "energy_above_hull_meV_per_atom": 30, "magnetic_order": "none"}, "notes_on_the_results": {"notes": ["The free electrons' plasma energy is 3.20 eV (4.0 at 29° from c, 3.3 along b and 2.1 at 27° from a). The plasmon is given for light polarised in the direction in which the crystal conducts best. That polarisation's ε₁ first rises through zero at 2.85 eV, but with an ε₂ of 9.5 that is too damped to count as a plasmon. The lowest zero that is sharp, or has little loss, is the plasmon at 21.72 eV.", "Up to 8 eV, the mean ε₂ of the transitions between bands has a local peak of 12 at 3.6 eV. For light polarised in the direction in which the crystal conducts best, the ε₂ of the transitions between bands is already over 1 at 0.3 eV, the lowest energy that is looked at, so no onset is given. A clear window, in which it stays under 1 just above the plasmon, is looked for only where the plasmon lies under 5 eV.", "At 633 nm, by axis, ε is −8.4 + 20i at 17° from c, −3.1 + 21i along b and 0.61 + 21i at 15° from a. Depending on the polarisation, the reflectance runs from 54 to 63%, a contrast of 9 points.", "The absorption of a small sphere of it in water has no strong, clear peak between 0.5 and 5 eV, but rises to 79 μm² per μm³ by 5 eV. The sphere's plasmon needs ε₁ near −3.5 and a small ε₂.", "From 0.3 eV, the lowest energy that is looked at, to 1.99 eV, ε₁ is negative for one polarisation and positive for another, and that is the widest of several such stretches. But to count as hyperbolic it has to be larger in size than ε₂ in both, and no such range is 0.05 eV wide. Within that stretch it comes nearest at 0.44 eV, where ε is −16 + 34i along b and 16 + 37i at 40° from a."]}, "run_times": {"this_property": ["r²SCAN+rVV10 single point with independent-particle optics (6 atoms, 504 k-points, 94 bands, k·p interpolation between the k-points): 2.1 min on 4 vCPUs (AMD EPYC)."]}}